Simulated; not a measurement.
{"formula": "NiAu2Bi4", "space_group": "R-3m", "property": "Bader charges", "method": {"name": "r²SCAN+rVV10, with Bader's analysis of the density", "program": "our DFT code", "known_error": "In our tests on over 100 crystals, our DFT code's and VASP's mean charges of an element differed by 0.01 e in the median, and by about 0.3 e at most, in perchlorates, where our DFT code's match a calculation with all the electrons."}, "notes": ["A Bader charge is not an oxidation state: in a salt it's usually smaller, and in an alloy it also counts how the atoms share the space.", "Our own script averages the atoms' charges, and gives any maximum of the density on a bond between two like atoms of a non-metal or metalloid to those atoms.", "Electrons between the atoms, as in an electride, count as an atom's unless the density has a maximum there.", "The values leave out spin–orbit coupling."], "structure": {"cell": {"a": 4.196, "c": 34.09}, "sites": [["Ni", "3a", 0, 0, 0], ["Au", "6c", 0, 0, 0.0836], ["Bi", "6c", 0, 0, 0.2036], ["Bi", "6c", 0, 0, 0.3692]], "relaxed_in": "r²SCAN+rVV10", "starting_structure": "a calculated one from the Alexandria database"}, "values": {"mean_charges_e": {"Ni": -0.17, "Au": -0.63, "Bi": 0.36}, "mean_basin_volumes_Å3": {"Ni": 13.9, "Au": 24.4, "Bi": 27.6}}, "ground_state": {"method": "r²SCAN+rVV10", "program": "our DFT code", "energy_above_hull_meV_per_atom": 52, "magnetic_order": "none"}, "run_times": {"this_property": ["Our DFT code, r²SCAN+rVV10 single point with Bader charges (7 atoms, 675 k-points): 27 s on 4 vCPUs (AMD EPYC)."]}}